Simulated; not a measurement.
{"fragment": "SiCl3", "formula": "SiCl3", "covered_by": "Si*, 12 in the cell, or 7.9 a nm²", "face": "TaSi₂(10-12)", "about": "Part of a network of reactions for the thermal atomic layer deposition of TaSi2 on itself. The slab was cut from the crystal at rev-vdW-DF2's lattice (a = 4.800, c = 6.586 Å), and is 7.6 Å thick, with its lowest 52% of atoms held and Si outermost. In rev-vdW-DF2 it had the lowest surface energy of 24 endings of 6 low-index faces that aren't polar, each in its smallest cell, at chemical potentials midway between those of the film's equilibria with its two neighbouring solids. In rev-vdW-DF2's tests of this slab with Cl, CO and an adatom, a finer k-mesh than the energies' moved an energy of adsorption by up to 0.009 eV (0.6%), a wider cell (where the site was the same) by 0.01 eV (0.7%), and more held layers by 0.06 eV (3.8%), where the percentages are of those energies' mean size.", "method": "Plane-wave PAW DFT in our DFT code. rev-vdW-DF2 made the structures and vibrations, from starts that learned potentials proposed, and r²SCAN+rVV10, optB88-vdW and RPBE are single points on those structures. optB88-vdW is close kin to rev-vdW-DF2, so their agreement shows little. RPBE has no dispersion, so it binds large fragments too weakly, to the slab and to each other. A star marks what is adsorbed. Energies are electronic, with no zero-point energy unless they say so. PET-MAD ran with D3 dispersion. The slab is Ta27Si60, with its lowest 45 atoms held, in a cell of 1.53 nm² by 25 Å, with a dipole correction. Its k-mesh is 2×2 shifted for structures and 3×3 shifted for energies, which are extrapolated from a Gaussian smearing of 0.2 eV. Each energy had a search for lower electronic states. rev-vdW-DF2's also tested for a magnet, and the other methods have spin only where it found one. In a bond or a structure the slab's atoms are marked (s) and the layer's (l), and z is from the slab's highest atom under the layer alone. Atoms count as bonded within 1.22 times the sum of their covalent radii plus 0.1 Å, and hollows of different stacking aren't told apart. Wavenumbers are with the slab held still, so by the reduced mass the stretch of a bond to one of its atoms is too low, by up to about half where that atom is much the lighter. The layer is held still too, so the stretch of a heavy atom's bond to one of its light atoms can be several times too low. The layer serves as the surface. Its atoms stay near their places in the lowest arrangement found in which all touch the slab, and none of the slab's moves by over about 1.8 Å. Each energy is taken against that layer alone. Whatever the equation names is added to the whole layer. Whether such a layer would form, or last at a process's temperature, isn't tested here.", "the_layer_alone_in_rev-vdW-DF2": {"copies_by_their_bonds": {"Si to 2 Si and 2 Ta": 6, "Si to 2 Si and 1 Ta": 3, "Si to 3 Si and 1 Ta": 3}, "contacts_of_bonding_length_between_copies": {"Si–Si": 12}}, "known_errors": ["Against 9 binding energies of H, O and small molecules on Ru, Rh and Ir, derived from measurements, the mean absolute error was 0.33 eV (29% of the mean size) in rev-vdW-DF2, 0.49 (43%) in r²SCAN+rVV10, 0.33 (29%) in optB88-vdW and 0.29 (25%) in RPBE. In rev-vdW-DF2, all of them were too strong. RPBE's error is mostly that of NH₃ and two alkanes, which it binds too weakly or not at all. In rev-vdW-DF2, 7 differences between them of over 0.2 eV (0.61 on average) were 25% off, and 100% had the right sign. So rev-vdW-DF2 missed our pass mark (0.2 eV and 25%, with differences under 50% off and 85% right in sign). Trends between faces are barely tested. No measured case had a halogen, a precursor or a large ligand, or was on Mo or a compound.", "That check is of clean faces. Among spectators only two values were checked, water's binding among O on Ru and CO's barrier to burning among O on Rh (with 0.44 of a layer, against the measured 0.5), and the mean absolute error was 0.18 eV (20% of the mean size) in rev-vdW-DF2, 0.33 (37%) in r²SCAN+rVV10, 0.18 (21%) in optB88-vdW and 0.27 (30%) in RPBE. These are too few for a pass.", "A lower arrangement may exist. A fragment that is no step's reactant has seldom had such a start.", "Of 161 random states and tops on covered faces, a search twice as long from another seed found one lower by over 0.1 eV for 29 (18%), by 1.12 eV at most, and only a higher one for 25. It found one for 1 of the 2 that had none.", "In 14 random cases with no spin in the narrower cells, VASP's r²SCAN+rVV10 gave the saddles' heights over their two ends within 0.008 eV of this program's on average (1.0% of their mean size), and 0.04 eV at worst."], "search": "The learned potential PET-MAD relaxed 112 starts, and then 64 changes to the lowest. Another learned potential relaxed the lowest again, with more starts. DFT relaxed 5 of the proposed structures.", "reaction": "3 HCl(g) + SiH4(g) → SiCl3* + 3.5 H2(g)", "its_energy_eV": {"covered": {"rev-vdW-DF2": -2.99, "r²SCAN+rVV10": -3.13, "optB88-vdW": -3.09, "RPBE": -1.98, "range": "1.15 eV, 41% of their mean size (0.14 eV without RPBE)", "signs": "agree"}, "clean": {"rev-vdW-DF2": -3.29, "r²SCAN+rVV10": -3.36, "optB88-vdW": -3.39, "RPBE": -2.18}}, "rise_from_the_clean_face_eV": {"rev-vdW-DF2": 0.31, "r²SCAN+rVV10": 0.23, "optB88-vdW": 0.3, "RPBE": 0.2, "range": "0.11 eV, 42% of their mean size (0.08 eV without RPBE)", "signs": "agree"}, "in_rev-vdW-DF2": {"bonded": "Si to 1 Si", "bonded_on_the_clean_face": "Si to 1 Ta", "bonds_to_the_slab_Å": {"Si2–Si(l)": [2.35]}, "own_bonds_Å": {"Cl1–Si2": 2.06, "Si2–Cl3": 2.07, "Si2–Cl4": 2.06}, "bader_charge_e": -0.17, "bader_charges_e": {"Cl1": -0.73, "Si2": 2.01, "Cl3": -0.73, "Cl4": -0.73}, "work_function_eV": {"the_layer_alone": 4.83, "with_it": 5.03}, "wavenumbers_cm-1": "19 32 40 100 101 115 167 174 278 471 527 543", "structure_Å": "Cl1 0.00 0.00 4.37; Si2 1.28 -1.06 3.15; Cl3 1.08 -3.07 3.62; Cl4 3.22 -0.56 3.65; Si(l) 0.75 -0.92 0.87"}, "run_times": ["a search for a fragment's layers with the learned potential PET-MAD (120 atoms): 3,167 s on 16 vCPUs (AMD EPYC).", "anneals by molecular dynamics, and relaxations with a learned potential, and not DFT (99 atoms): 112 s on one shared H100.", "relaxations with a learned potential, and not DFT, 2 runs (99 to 103 atoms): 1 to 20 s each on one shared H100.", "rev-vdW-DF2 relaxation of a slab in our DFT code, 10 runs (99 to 103 atoms): 76 to 296 s each on 16 vCPUs (AMD EPYC, Intel Xeon).", "rev-vdW-DF2 single point on a slab in our DFT code, with a search for lower electronic states, 5 runs (99 to 103 atoms): 78 to 494 s each on 16 vCPUs (AMD EPYC, Intel Xeon).", "a search for a fragment's poses with the learned potential PET-MAD (103 atoms): 618 s on 16 vCPUs (Intel Xeon).", "r²SCAN+rVV10 single point on a slab in our DFT code, with a search for lower electronic states, 2 runs (99 to 103 atoms): 214 to 303 s each on 16 vCPUs (AMD EPYC, Intel Xeon).", "optB88-vdW single point on a slab in our DFT code, with a search for lower electronic states, 2 runs (99 to 103 atoms): 92 to 121 s each on 16 vCPUs (AMD EPYC).", "RPBE single point on a slab in our DFT code, with a search for lower electronic states, 2 runs (99 to 103 atoms): 75 to 110 s each on 16 vCPUs (Intel Xeon).", "rev-vdW-DF2 force constants of an adsorbate by finite differences in our DFT code (103 atoms): 597 s on 16 vCPUs (Intel Xeon)."]}